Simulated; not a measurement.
{"film": "amorphous TeO₂", "guest": "Fe", "charge": "+2", "method": "Plane-wave PAW DFT in our DFT code, at Γ, in fixed periodic cells with one added atom of the guest. Many starts were proposed by a learned potential, and r²SCAN found every structure here, with a cutoff of 330 eV, coarse grids and a held total spin. Energies are single points at those structures, with a free spin and the program's search for lower electronic states, in r²SCAN, r²SCAN+rVV10 and PBEsol at 570 eV, and in HSE06 and DD-PBE0 at 510 eV. (The cutoffs are smooth, and the program's warnings quote their upper ends, 10% higher.) Another method may prefer another site, spin or path than r²SCAN's. DD-PBE0 is PBE0 with 1/ε∞ of exact exchange, here 0.22. A full shell with a wide gap was tested for a magnetic state only in r²SCAN. There is no spin–orbit coupling, and no thermal or zero-point term. A cell's highest filled and lowest empty Kohn–Sham levels are given where they lie at the guest, shifted for its images, which can put them outside the gap.", "cells": "The film is modelled by 6 periodic cells, with no surface, which were chosen from 8 for a low energy and a wide gap. First the learned potential PET-MAD-S 1.6 quenched them from the melt at a median rate of about 50 K/ps, with springs to keep hot anions from pairing. r²SCAN, in an earlier build of our DFT code, then aged each by keeping whichever of over 100 local disturbances lowered it, and r²SCAN+rVV10 relaxed it to zero stress. This record uses 2 of them.", "check_against_measurements": "This film and charge haven't been checked. In the method's main check, which it missed, singly charged ions' barriers in SiO₂ and As₂Se₃ were about a quarter too low. Six looser comparisons were from 56% too low to 31% too high, and four disputed or doubtful measurements were missed by factors of 2 to 9.", "known_errors": "Cells' barriers scatter by a median 21% of their mean. A missed chain leaves a barrier too high, and a missed site too low. Searched twice as hard from another seed, 11 barriers under 2.8 eV moved by a mean of 7% (37% at worst). Higher ones are usually too high: 11 moved by a mean of 12% (39% at worst), mostly downwards. The RPA, at r²SCAN's structures, differed from 113 full shells' barriers by a mean of 4%, and VASP's r²SCAN from 14 barriers by 1%. In cells four times as large, 9 barriers at charge +1 moved by a mean of 1.4%, and 3 other saddles weren't found again. Real films have rarer and deeper traps, and other defects, than a few small cells do.", "film_alone": {"atoms_in_a_cell": {"O": 68, "Te": 34}, "density_g_per_cm3": 5.61, "r²SCAN_permittivity_at_Γ_as_a_median_of_three_cells": {"static": 24.56, "optical": 4.49}, "gap_at_Γ_eV": {"r²SCAN": 3.12, "r²SCAN+rVV10": 3.09, "PBEsol": 2.74, "HSE06": 3.91, "DD-PBE0": 4.42}}, "definitions": "A cell's barrier is the highest top on the lowest chain of hops found that takes the guest from its lowest site to a site at least 10 Å away, and counts from the lowest site. The search, in r²SCAN, pulled the guest from the low sites in many directions, ran elastic bands between some of them, converged the saddles that mattered, and relaxed to both sides of each. The other methods were run only at the first site and r²SCAN's one or two highest tops, so they can miss their own highest. It's that atom's own barrier, with no field and no other defect. The charge is the whole cell's, and the barrier has no correction for its images. The film's strain energy is that of its atoms as they stand, with the guest taken away, over the untouched film. Its lasting change compares the last site with the first, each emptied and relaxed. Two of the film's atoms count as bonded up to 0.33 Å over their covalent radii's sum, unless both are Si, Ge, B or P and they share two or more N, O or C neighbours. A bond is listed as broken or made only if their distance also changes by over 0.5 Å, and a metal's contacts with metals, Si or Ge aren't listed.", "this_charge's_mean_energy_over_the_stablest_at_mid-gap_eV": {"r²SCAN": 0.21, "HSE06": 0.16}, "mean_barrier_eV": {"r²SCAN": 1.47, "r²SCAN+rVV10": 1.48, "PBEsol": 1.21, "HSE06": 1.46, "DD-PBE0": 1.41}, "methods_spread_percent_of_r²SCAN's": 18, "methods_agree_on_the_cells'_order": false, "rates": {"about": "log₁₀ of the rate a second of such a move, from each method's mean barrier, with an assumed prefactor of 10¹³ a second, no field, and the film and the charge unchanged. An error of 0.2 eV is 1.5 powers of ten at 400 °C.", "100 °C": {"r²SCAN": -6.9, "r²SCAN+rVV10": -7.0, "PBEsol": -3.3, "HSE06": -6.7, "DD-PBE0": -6.0, "r²SCAN's_slowest_and_fastest_cells": [-7.9, -5.7]}, "400 °C": {"r²SCAN": 2.0, "r²SCAN+rVV10": 1.9, "PBEsol": 3.9, "HSE06": 2.1, "DD-PBE0": 2.4, "r²SCAN's_slowest_and_fastest_cells": [1.4, 2.7]}}, "by_cell": {"cell 1": {"search": "744 pulls and 16 bands met 257 sites and 64 converged saddles, in 25,734 force calls, of which the last 3,754 gained little or nothing. It had gone on from a lower site that was found after it first ended.", "barrier_eV": {"r²SCAN": 1.55, "r²SCAN+rVV10": 1.56, "PBEsol": 1.23, "HSE06": 1.41, "DD-PBE0": 1.37}, "r²SCAN": {"lowest_site": {"film's_bonds_changed": {"broken": {"Te–O": 25}, "made": {"Te–O": 26}}, "neighbours_Å": "O 1.93, O 1.94, O 1.98, O 2.04, O 2.38", "guest's_Bader_charge_e": 1.47, "cell's_moment_μB": 4.0, "guest's_Hirshfeld_moment_μB": 3.59, "highest_filled_level": {"over_the_film's_valence_edge_eV": 1.79, "share_on_the_guest": 0.67}, "film's_strain_energy_eV": 3.03, "atoms_within_3.6_Å_of_the_guest_xyz": "O -1.33 1.38 0.25; O 1.04 -0.44 1.58; O 0.63 -1.40 -1.25; O 1.47 1.33 -0.49; O -1.74 -0.99 1.29; Te -1.20 -1.91 -1.47; Te -2.64 0.63 1.44; Te 3.15 0.57 -0.14; O -1.35 -0.49 -2.87; Te 0.14 -0.76 3.22; O -0.96 0.89 3.12; O -0.60 -3.34 -0.05; Te 1.49 2.36 2.07"}, "highest_top": {"distance_from_the_lowest_site_Å": 7.8, "film's_bonds_changed_since_then": {"broken": {"Te–O": 6}, "made": {"Te–O": 8}}, "neighbours_Å": "O 1.92, O 1.98, O 2.04, O 2.14, O 2.58", "guest's_Bader_charge_e": 1.44, "cell's_moment_μB": 4.0, "guest's_Hirshfeld_moment_μB": 3.58, "highest_filled_level": {"over_the_film's_valence_edge_eV": 1.02, "share_on_the_guest": 0.82}, "lowest_empty_level": {"over_the_film's_valence_edge_eV": 2.59, "share_on_the_guest": 0.54}, "film's_strain_energy_eV": 2.5, "atoms_within_3.6_Å_of_the_guest_xyz": "O 1.87 0.16 -0.42; O -1.43 1.32 0.34; O 0.47 -1.88 -0.62; O -1.30 -1.15 1.24; O -2.18 -0.73 -1.18; O 0.79 1.45 1.99; O 0.69 2.78 -0.27; Te -2.81 -0.09 0.75; Te 2.55 -1.44 0.39; Te -0.83 -3.02 0.16; Te -0.62 3.01 1.12; Te 2.56 2.24 -0.77; Te 0.58 0.26 -3.47"}, "hops": [{"top_eV": 1.38, "neighbours_at_the_top_Å": "O 1.84, O 1.93, O 2.11, O 2.40", "next_site_eV": 0.6, "neighbours_there_Å": "O 1.90, O 1.92, O 1.94, O 2.10", "guest_moves_Å": 3.3, "film's_largest_move_Å": 1.9, "lesser_sites_passed": 3}, {"top_eV": 1.28, "neighbours_at_the_top_Å": "O 1.86, O 1.96, O 1.97, O 2.50", "next_site_eV": 0.23, "neighbours_there_Å": "O 1.97, O 1.99, O 1.99, O 2.05", "guest_moves_Å": 1.5, "film's_largest_move_Å": 1.4}, {"top_eV": 1.53, "neighbours_at_the_top_Å": "O 1.92, O 1.97, O 2.12, O 2.15, Te 2.79, Te 3.23", "next_site_eV": 0.86, "neighbours_there_Å": "O 1.94, O 2.00, O 2.04, O 2.10, Te 3.01", "guest_moves_Å": 3.9, "film's_largest_move_Å": 1.0, "lesser_sites_passed": 7}, {"top_eV": 1.27, "neighbours_at_the_top_Å": "O 1.95, O 2.01, O 2.09, O 2.10", "next_site_eV": 0.98, "neighbours_there_Å": "O 1.95, O 2.03, O 2.07, O 2.10, O 2.12", "guest_moves_Å": 1.3, "film's_largest_move_Å": 1.2}, {"top_eV": 1.55, "neighbours_at_the_top_Å": "O 1.92, O 1.98, O 2.04, O 2.14, O 2.58", "next_site_eV": 0.35, "neighbours_there_Å": "O 1.93, O 2.00, O 2.01, O 2.02", "guest_moves_Å": 4.4, "film's_largest_move_Å": 1.4, "lesser_sites_passed": 6}], "film's_bonds_changed_at_the_end": {"broken": {"Te–O": 7}, "made": {"Te–O": 11}}, "lasting_change_in_the_film_eV": -0.38}}, "cell 2": {"search": "6 paths that a learned potential proposed, 469 pulls (178 of them drawing together atoms of the film that had lost a bond) and 12 bands met 158 sites and 39 converged saddles, in 13,447 force calls, of which the last 3,982 gained little or nothing.", "barrier_eV": {"r²SCAN": 1.38, "r²SCAN+rVV10": 1.4, "PBEsol": 1.2, "HSE06": 1.51, "DD-PBE0": 1.46}, "r²SCAN": {"lowest_site": {"film's_bonds_changed": {"broken": {"Te–O": 2}, "made": {"Te–O": 3}}, "neighbours_Å": "O 1.95, O 2.02, O 2.06, O 2.09, O 2.12", "guest's_Bader_charge_e": 1.49, "cell's_moment_μB": 4.0, "guest's_Hirshfeld_moment_μB": 3.6, "highest_filled_level": {"over_the_film's_valence_edge_eV": 1.64, "share_on_the_guest": 0.81}, "film's_strain_energy_eV": 2.48, "atoms_within_3.6_Å_of_the_guest_xyz": "O 0.50 -1.62 0.96; O -1.77 0.23 -0.94; O 1.35 -0.14 -1.54; O -1.13 1.27 1.22; O 1.27 1.68 0.24; Te 1.12 1.68 2.14; O 0.06 -2.63 -1.87; Te 2.88 0.97 -1.10; Te -2.88 1.40 0.66; O -0.89 -0.68 3.25; Te -2.51 -0.96 -2.23; Te 0.53 -2.05 2.80; O -2.96 -1.11 1.54; O 3.47 0.24 0.55"}, "highest_top": {"distance_from_the_lowest_site_Å": 5.4, "film's_bonds_changed_since_then": {"broken": {"Te–O": 6}, "made": {"Te–O": 2}}, "neighbours_Å": "O 1.90, O 1.90, O 2.01, O 2.18, O 2.56", "guest's_Bader_charge_e": 1.47, "cell's_moment_μB": 4.0, "guest's_Hirshfeld_moment_μB": 3.61, "highest_filled_level": {"over_the_film's_valence_edge_eV": 1.09, "share_on_the_guest": 0.69}, "lowest_empty_level": {"over_the_film's_valence_edge_eV": 2.49, "share_on_the_guest": 0.47}, "film's_strain_energy_eV": 3.44, "atoms_within_3.6_Å_of_the_guest_xyz": "O -0.46 0.63 1.73; O 1.59 0.99 -0.33; O 0.45 -1.88 -0.57; O -0.97 -0.15 -1.94; O -2.56 0.10 -0.03; Te -0.97 2.37 1.26; Te 0.62 -0.85 -2.89; Te 1.30 -3.02 0.68; Te 2.21 2.33 -1.52; O 1.20 1.70 -2.93; O 0.70 3.13 1.63"}, "hops": [{"top_eV": 0.83, "neighbours_at_the_top_Å": "O 1.92, O 1.97, O 2.00, O 2.17, O 2.45", "next_site_eV": 0.43, "neighbours_there_Å": "O 1.88, O 1.90, O 2.02, O 2.07, Te 3.06, Te 3.12", "guest_moves_Å": 1.5, "film's_largest_move_Å": 1.7, "lesser_sites_passed": 2}, {"top_eV": 0.65, "neighbours_at_the_top_Å": "O 1.91, O 1.93, O 2.01, O 2.08", "next_site_eV": 0.4, "neighbours_there_Å": "O 1.94, O 2.01, O 2.02, O 2.05, O 2.29", "guest_moves_Å": 0.6, "film's_largest_move_Å": 1.0}, {"top_eV": 1.15, "neighbours_at_the_top_Å": "O 1.93, O 1.94, O 2.04, Te 2.92", "next_site_eV": 0.77, "neighbours_there_Å": "O 1.91, O 1.96, O 2.00, O 2.00", "guest_moves_Å": 2.8, "film's_largest_move_Å": 1.4, "lesser_sites_passed": 3}, {"top_eV": 1.38, "neighbours_at_the_top_Å": "O 1.90, O 1.90, O 2.01, O 2.18, O 2.56", "next_site_eV": 0.74, "neighbours_there_Å": "O 1.97, O 1.99, O 1.99, O 2.09, O 2.09", "guest_moves_Å": 2.9, "film's_largest_move_Å": 1.6, "lesser_sites_passed": 5}, {"top_eV": 1.29, "neighbours_at_the_top_Å": "O 1.95, O 1.96, O 2.00, O 2.21, O 2.48", "next_site_eV": 0.57, "neighbours_there_Å": "O 1.99, O 2.01, O 2.02, O 2.04, O 2.16", "guest_moves_Å": 2.2, "film's_largest_move_Å": 2.0, "lesser_sites_passed": 2}, {"top_eV": 1.34, "neighbours_at_the_top_Å": "O 1.95, O 1.98, O 2.13, O 2.20, O 2.43", "next_site_eV": 1.19, "neighbours_there_Å": "O 1.94, O 1.95, O 1.97, O 2.01, Te 3.14, Te 3.27", "guest_moves_Å": 3.3, "film's_largest_move_Å": 1.3, "lesser_sites_passed": 6}], "film's_bonds_changed_at_the_end": {"broken": {"Te–O": 2}}, "lasting_change_in_the_film_eV": -0.36}}}, "run_times": ["further relaxations at one charge, in r²SCAN at the searches' cutoff, in our DFT code, 2 runs (103 atoms): 169 to 183 s each on one H100.", "a stretch of the search for hops, in r²SCAN at the searches' cutoff, in our DFT code, 5 runs (103 atoms): 1,056 to 3,313 s each on one H100.", "relaxations of the film with the guest taken out, in r²SCAN at the searches' cutoff, in our DFT code, 3 runs (102 atoms): 350 to 644 s each on 4 vCPUs (AMD EPYC 9755).", "single points in r²SCAN, with the search for lower states, in our DFT code, 9 runs (102 to 103 atoms): 175 to 1,620 s each on 8 vCPUs (AMD EPYC 9755).", "bands that could complete a lower chain, in r²SCAN at the searches' cutoff, in our DFT code, 2 runs (103 atoms): 173 to 180 s each on one H100.", "single points in r²SCAN, then r²SCAN+rVV10, then PBEsol, with the search for lower states, in our DFT code, 6 runs (103 atoms): 406 to 616 s each on 8 vCPUs (AMD EPYC 9755).", "single points in HSE06, then DD-PBE0, with the search for lower states, in our DFT code, 3 runs (103 atoms): 1,499 to 1,954 s each on 16 vCPUs (AMD EPYC 9755).", "searches for saddles and their ends with a learned potential, and not DFT, 2 runs (103 atoms): 597 to 634 s each on one shared H100.", "saddles from proposed paths, in r²SCAN at the searches' cutoff, in our DFT code (103 atoms): 399 s on one H100.", "single points in HSE06, then DD-PBE0, with the search for lower states, in our DFT code, 3 runs (103 atoms): 41 to 54 s each on one H100."]}